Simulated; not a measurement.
{"formula": "BeFeF5", "space_group": "Pnma", "property": "electric field gradients and quadrupole couplings", "method": {"name": "r²SCAN+U (U = 2.5 eV on Fe)", "program": "dft", "known_error": "In our tests on 74 crystals, none a known magnet or with a U, 83 quadrupole couplings lay typically 10% from the measured ones, but small ones can be far off, and in four salts with nearly degenerate d orbitals Fe's Mössbauer splittings were mostly 1.6 to 3 times too large."}, "notes": ["The gradients are for atoms at rest. Vzz is the tensor's principal value of largest size. A coupling is the size of eQVzz/h, for the isotope's tabulated quadrupole moment Q (Stone, IAEA, INDC(NDS)-0833, 2021). A site's number counts its element's sites in the structure's order.", "The gradients are those of the magnetic state, whose order, uneven filling of the orbitals or slight distortion can give a site a gradient or an asymmetry that the structure's symmetry forbids. Where it makes a site's atoms differ, the largest is given. An NQR line leaves out the hyperfine field of that order, which would split it.", "The remaining notes are on the crystal's structure and ground state.", "In our tests on five chlorides and bromides, the gap in r²SCAN with a U was up to 1.5 eV too narrow. We have tested no fluoride, whose gap may be several eV too narrow.", "r²SCAN+U can choose the wrong magnetic order, or give one to a crystal that really has none."], "values": {"sites": {"Be": {"Vzz_1e21_V_per_m2": -0.021, "asymmetry": 0.58, "Vzz_axis": "at 20° to its shortest bond (to F)", "isotope": "9Be", "quadrupole_coupling_size_MHz": 0.026, "highest_NQR_line_MHz": 0.014}, "Fe": {"Vzz_1e21_V_per_m2": 0.178, "asymmetry": 0.29}, "F1": {"Vzz_1e21_V_per_m2": 13.0, "asymmetry": 0.01}, "F2": {"Vzz_1e21_V_per_m2": 10.9, "asymmetry": 0.12}, "F3": {"Vzz_1e21_V_per_m2": 11.4, "asymmetry": 0.06}, "F4": {"Vzz_1e21_V_per_m2": 11.6, "asymmetry": 0.02}}}, "structure": {"cell": {"a": 11.24, "b": 5.317, "c": 6.645}, "sites": [["Be", "4c", 0.1559, 0.25, 0.4751], ["Fe", "4c", 0.4358, 0.25, 0.6779], ["F", "4a", 0, 0, 0], ["F", "4c", 0.084, 0.25, 0.6737], ["F", "4c", 0.2903, 0.25, 0.5241], ["F", "8d", 0.1258, 0.0102, 0.3526]], "relaxed_in": "r²SCAN+U (U = 2.5 eV on Fe)", "starting_structure": "a calculated one from the Alexandria database"}, "ground_state": {"method": "r²SCAN+U", "program": "dft", "energy_above_hull_meV_per_atom": 27, "magnetic_order": "antiferromagnetic"}, "run_times": {"this_property": ["r²SCAN+U single point with electric field gradients (28 atoms, 108 k-points, spin-polarised): 59 s on 16 vCPUs (Intel Xeon)."]}}